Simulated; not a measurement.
{"formula": "CsMgRuCl6", "space_group": "P312", "property": "Mössbauer parameters", "of": {"nucleus": "99Ru"}, "method": {"name": "r²SCAN+rVV10", "program": "dft", "known_error": "In our tests its isomer shifts missed 11 measured ones by 0.06 mm/s on average, of a range of 1.9."}, "notes": ["The parameters are for atoms at rest. Velocities are for the γ ray of 89.4 keV. The coupling is eQVzz, for the excited level's tabulated quadrupole moment Q of +231 mb (Stone, IAEA, INDC(NDS)-0833, 2021).", "The hyperfine field rests on the calculated magnetic order, leaves out its orbital and dipolar parts, which can be as large, and isn't given as a value. In our tests on two oxides, with parallel spins, it was 0.9 and 2.9 times the measured one.", "The isomer shift is against Ru metal, from the density at the nucleus by a straight line that is fitted to the measured shifts of 11 sites. Four of those are complex ions, which we calculated in salts of our own choice. We haven't compared this nucleus's calculated couplings with measured ones.", "The gradients are those of the magnetic state, whose order, uneven filling of the orbitals or slight distortion can give a site a gradient or an asymmetry that the structure's symmetry forbids.", "The gradient at Ru depends on how its open d shell is filled, which spin–orbit coupling, left out here, can change. In our tests on four salts of Fe with nearly degenerate d orbitals, the splittings were mostly 1.6 to 3 times too large.", "Where the asymmetry is near 1, the signs and Vzz's axis say little.", "The remaining notes are on the crystal's structure and ground state.", "Without a U, the gap in r²SCAN+rVV10 of a compound with moments on an open d shell can be several times too narrow.", "r²SCAN+rVV10 can choose the wrong magnetic order, or give one to a crystal that really has none."], "caution": "The crystal's structure or ground state is in some doubt; see the notes after the results.", "structure": {"cell": {"a": 6.266, "c": 7.839}, "sites": [["Cs", "1a", 0, 0, 0], ["Mg", "1d", "1/3", "2/3", 0.5], ["Ru", "1f", "2/3", "1/3", 0.5], ["Cl", "6l", 0.3713, 0.0142, 0.3239]], "relaxed_in": "r²SCAN+rVV10", "starting_structure": "a calculated one from the Alexandria database"}, "values": {"sites": {"Ru": {"isomer_shift_mm_per_s": -0.66, "quadrupole_coupling_mm_per_s": 1.29, "Vzz_1e21_V_per_m2": 16.6, "asymmetry": 0.81, "Vzz_axis": "at 48° to its shortest bond (to Cl)", "contact_hyperfine_field_T": null}}}, "ground_state": {"method": "r²SCAN+rVV10", "program": "dft", "energy_above_hull_meV_per_atom": 52, "magnetic_order": "antiferromagnetic", "kind_of_order_is_decided_in_this_method": false}, "notes_on_the_results": {"notes": ["At Ru the calculation gives a contact hyperfine field of size 19.7 T.", "By Löwdin's projections, Ru's d orbitals hold 6.78 electrons, and dxy + dx²−y² − (dxz + dyz)/2 − dz² is +0.51, with z along the axis of Vzz. These counts move charge from anions to cations, so they compare only between sites with like neighbours, and to about 0.03 electron. A positive imbalance makes Vzz more positive, but uneven p orbitals, which aren't counted, often outweigh it.", "The remaining notes are on the crystal's structure and ground state.", "The magnetic order is undecided, since the lowest states are too close to rank with confidence.", "In its magnetic order, a distortion strains the crystal by up to 0.3% and shifts atoms by up to 0.03 Å, which is averaged out in the structure that is given.", "The ground state leaves out spin–orbit coupling, which is strong on Ru, and can change or remove the moments, and with them the order and any gap."]}, "run_times": {"this_property": ["r²SCAN+rVV10 single point with electric field gradients (36 atoms, 48 k-points, spin-polarised): 1.7 min on 16 vCPUs (AMD EPYC).", "r²SCAN+rVV10 single point (36 atoms, 48 k-points, spin-polarised): 5.2 min on 16 vCPUs (Intel Xeon).", "Together these used 1.8 vCPU-hours."]}}